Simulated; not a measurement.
{"material": "CuSn with Fe on 4 of 10 Cu sites and Al on 2 of 10 Sn sites", "family": "alloyed compounds of solder joints and wire bonds", "design": {"compound": "CuSn", "pad_additive": "Fe", "pad_percent": 40, "solder_additive": "Al", "solder_percent": 20}, "formula": "Cu3Fe2Sn4Al", "started_from": "a structure of the plain compound from a list of calculated crystals, which a learned potential may have relaxed", "space_group_of_that_start": "P6_3/mmc", "method": "r²SCAN, at 0 K, with the cell and atoms relaxed and without spin–orbit coupling", "check_against_measurements": {"summary": "For plain compounds the change of volume passed its check against diffraction, where differences between two missed by 1.6 percentage points (root mean square, 106 crystals), or 2.1 for those of Fe and Co (19). So did an additive's effect on it in alloys without Fe or Co, missing by 0.8 in 10 series. The heat was compared with calorimetry on 52 crystals, and on 11 additions, whose effects it missed by 3.7 kJ for each mole of atoms, against a bar of 2.5, and the energy above rivals is unchecked.", "properties": {"change of volume": {"bar": "missed, with an error in an additive's effect of 1.01 percentage points in alloys with Fe or Co, the only ones that missed, against a bar of 1 and 1.7 for predicting no change", "least_change_taken_as_resolved": "2.2 percentage points"}, "heat of reaction": {"bar": "missed, with an error in a change of 11 kJ for each mole of atoms, against a bar of 8 and 27 for predicting no change", "least_change_taken_as_resolved": "11.1 kJ/mol of atoms"}}}, "warnings": "The compound is in the lowest of the ordered structures that were tried, which isn't always the one that is known, and it may form only when hot or under pressure. Most measured compounds of Cu, Ni, Fe and Co give out more heat than is calculated, so a positive heat needn't mean that one doesn't form. The rivals are the elements and a list of binary compounds, calculated in the same way, with no solid solutions or ternary compounds. Phonons aren't tested.", "volume_change_on_forming_from_the_solid_elements_percent": -1.98, "heat_of_formation_kJ_per_mole_of_atoms": 5.85, "energy_above_its_rivals_kJ_per_mole_of_atoms": 14.17, "rivals_lowest_mixture_by_shares_of_the_atoms": {"Sn": 0.175, "Cu9Al4": 0.108, "CuSn": 0.45, "Fe3Al": 0.267}, "largest_move_of_an_atom_on_relaxing_angstrom": 0.19, "largest_strain_of_the_cells_shape_percent": 1.8, "passes_the_test_of_stability": false, "test_of_stability": "On relaxing, no atom moves by over 0.6 Å and the cell's shape strains by at most 12%. The crystal also lies at most 5 kJ for each mole of atoms above its rivals, or, if the compound without additives already lies above its own rivals, at most 5 kJ more than that.", "volume_cubic_angstrom_per_atom": 18.037, "density_g_per_cm3": 7.403, "structure_before_relaxing": {"cell_angstrom": [[6.3631, 0.0, 0.0], [-0.0, 7.0034, 0.0], [-0.0603, -3.5017, 7.8053]], "symbols": ["Cu", "Cu", "Al", "Sn", "Cu", "Fe", "Sn", "Al", "Fe", "Cu", "Sn", "Sn", "Cu", "Cu", "Sn", "Sn", "Fe", "Fe", "Sn", "Sn"], "fractional_positions": [[0.2, 0.4, 0.8], [0.5, 0.5, 0.0], [0.55, 0.51667, 0.7], [0.85, 0.28333, 0.9], [0.4, 0.8, 0.6], [0.7, 0.9, 0.8], [0.75, 0.91667, 0.5], [0.05, 0.68333, 0.7], [0.0, 0.0, 0.0], [0.3, 0.1, 0.2], [0.35, 0.11667, 0.9], [0.65, 0.88333, 0.1], [0.6, 0.2, 0.4], [0.9, 0.3, 0.6], [0.95, 0.31667, 0.3], [0.25, 0.08333, 0.5], [0.8, 0.6, 0.2], [0.1, 0.7, 0.4], [0.15, 0.71667, 0.1], [0.45, 0.48333, 0.3]]}, "structure_after_relaxing": {"cell_angstrom": [[6.5019, 0.0164, 0.038], [0.018, 6.974, -0.032], [-0.024, -3.5227, 7.9716]], "symbols": ["Cu", "Cu", "Al", "Sn", "Cu", "Fe", "Sn", "Al", "Fe", "Cu", "Sn", "Sn", "Cu", "Cu", "Sn", "Sn", "Fe", "Fe", "Sn", "Sn"], "fractional_positions": [[0.21126, 0.41676, 0.7903], [0.49764, 0.49596, -0.00695], [0.56149, 0.52432, 0.70639], [0.85179, 0.28611, 0.8934], [0.39253, 0.78347, 0.60749], [0.70534, 0.89402, 0.79536], [0.75173, 0.90849, 0.50214], [0.04223, 0.69036, 0.69865], [0.00088, 0.00213, -0.00322], [0.30225, 0.0971, 0.20171], [0.34835, 0.10786, 0.89578], [0.65446, 0.87984, 0.08998], [0.59603, 0.20009, 0.40959], [0.8954, 0.31917, 0.60598], [0.94748, 0.31635, 0.30569], [0.24812, 0.08489, 0.50565], [0.79739, 0.59648, 0.19876], [0.101, 0.69878, 0.40262], [0.1425, 0.71272, 0.09804], [0.45214, 0.48509, 0.30265]]}, "additives_sites": "One ordered arrangement, the lowest that the learned potential PET-MAD found on relaxing candidates. It also gave the starting volume.", "moments_from_a_parallel_start_bohr_magnetons": [-0.0, 0.01, -0.02, -0.04, 0.02, 2.45, -0.05, -0.06, 2.58, 0.01, -0.02, -0.05, -0.0, -0.0, -0.05, -0.01, 2.58, 2.52, -0.04, -0.03], "run_times": ["search of arrangements with the learned potential PET-MAD (20 atoms): 84 s on 16 vCPUs (AMD EPYC).", "r²SCAN relaxation of the cell, 2 runs (20 atoms): 2,165 to 2,707 s each on 16 vCPUs (AMD EPYC, Intel Xeon).", "r²SCAN relaxation of the cell, 2 runs (20 atoms): 1,532 to 1,543 s each on 60 vCPUs (Intel Xeon)."]}